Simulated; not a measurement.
{"formula": "RbAuI3", "space_group": "C2/m", "property": "electronic permittivity and Born charges", "method": {"name": "HSE06 perturbation theory, with the ions held, on the structure from r²SCAN+rVV10", "program": "dft", "known_error": "In our tests of HSE06 on 19 crystals without moments, the electronic permittivity was typically 2% from the measured one, and at worst 35% too low."}, "notes": ["Those differ slightly, which adds to the error of any difference between the runs, and can by itself fail a check.", "The structure's stability wasn't tested in HSE06.", "The values leave out spin–orbit coupling."], "caution": "Some of these results are doubtful; see the notes after them.", "structure": {"cell": {"a": 13.411, "b": 7.923, "c": 8.559, "beta": 119.11}, "sites": [["Rb", "4i", 0.2265, 0, 0.7223], ["Au", "2a", 0, 0, 0], ["Au", "2d", 0, 0.5, 0.5], ["I", "4i", 0.2221, 0, 0.1485], ["I", "8j", 0.0355, 0.2625, 0.3094]], "relaxed_in": "r²SCAN+rVV10", "starting_structure": "a measured one from the Crystallography Open Database"}, "values": {"electronic_permittivity": null, "refractive_index": null, "principal_refractive_indices": null, "birefringence": null, "reflectance_below_the_gap": null, "electronic_polarisability_Å3_per_formula_unit": null, "electronic_permittivity_tensor": null, "born_charges_e": null}, "ground_state": {"method": "r²SCAN+rVV10", "program": "dft", "energy_above_hull_meV_per_atom": 0, "magnetic_order": "none"}, "notes_on_the_results": {"notes": ["The numbers that follow are only as calculated, and are too unsure to count as results. The response to a field didn't converge with the k-points of our usual mesh, and no finer one was run.", "Electronic permittivity ε∞, with the ions held: 7.53 along b, and from 4.11 to 8.16 in the plane of a and c, with a mean of 6.60. Well below the gap and above the vibrations, the mean gives a refractive index of 2.570, and the birefringence is 0.829.", "Born charges in e, as means over directions: Rb +1.31, Au1 −0.05 (principal values −1.25, −0.53 and +1.63), Au2 +1.21 (principal values +0.43, +1.55 and +1.65), I1 −1.28 (principal values −1.53, −1.19 and −1.13), I2 −0.30 (principal values −1.00, −0.19 and +0.29).", "Where the gap without exact exchange is narrow or closed, as it is here, HSE06's electronic permittivity can be far off.", "The remaining notes are on the crystal's structure and ground state.", "In our tests on compounds of Rh, Ir, Pd, Pt or Au with oxygen or a halogen, so narrow a gap in r²SCAN+rVV10 was typically 45 to 65% narrower than HSE06's, which may itself be too wide."]}, "run_times": {"this_property": ["HSE06 single point (10 atoms, 24 k-points): 42 s on 16 vCPUs (Intel Xeon).", "HSE06 DFPT permittivity and Born charges with their ground state (10 atoms, 24 k-points): 27 min on 32 vCPUs (Intel Xeon).", "r²SCAN DFPT permittivity and Born charges with their ground state (10 atoms, 24 k-points): 3.0 min on 16 vCPUs (Intel Xeon).", "r²SCAN DFPT permittivity and Born charges with their ground state (10 atoms, 100 k-points, 288-point k-mesh for the density and further k-points of its own for the field's response): 4.2 min on 16 vCPUs (AMD EPYC).", "Together these used 17 vCPU-hours."]}}